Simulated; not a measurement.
{"formula": "Tl4TmBi3S8", "space_group": "R-3m", "property": "band gap", "method": {"name": "HSE06, without phonons or spin–orbit coupling", "program": "our DFT code", "known_error": "We have no test on a narrow gap among heavy atoms with 4f electrons in the core, and in our tests on 56 compounds of Tl, Pb or Bi, HSE06 without spin–orbit coupling missed the measured gap by 0.5 eV on average, and was usually too wide."}, "notes": ["Whether the gap is direct is left open, since the calculated cell is nearly 4 copies of a smaller one, whose bands it folds together.", "Spin–orbit coupling, which is left out, may narrow or close this gap.", "In our tests on 266 insulators with bismuth, it took 0.45 eV off the gap in the median, and up to 1.7.", "Real 4f levels can lie within the gap, and absorb light below it.", "The gap with spin–orbit coupling isn't calculated, since our PAW files with 4f electrons in the core are only scalar-relativistic.", "The remaining notes are on the crystal's structure and ground state.", "Tm is calculated as trivalent, with its 4f electrons held in the core, so their moment and levels are left out. Its PAW file is pslibrary's, regenerated with an added f projector that was set by agreement with VASP.", "Tm's empty 4f level may really lie below the conduction band, and narrow the gap."], "caution": "The crystal's structure or ground state is in some doubt; see the notes after the results.", "structure": {"cell": {"a": 8.116, "c": 22.143}, "sites": [["Tl", "3a", 0, 0, 0], ["Tl", "9e", 0.5, 0, 0], ["Tm", "3b", 0, 0, 0.5], ["Bi", "9d", 0.5, 0, 0.5], ["S", "6c", 0, 0, 0.2381], ["S", "18h", 0.161, 0.839, 0.5685]], "relaxed_in": "r²SCAN+rVV10", "starting_structure": "a calculated one from the Alexandria database"}, "values": {"band_gap_eV": 1.06, "gap_type": null, "least_direct_gap_eV": null, "band_gap_with_spin_orbit_eV": null}, "ground_state": {"method": "r²SCAN+rVV10", "program": "our DFT code", "energy_above_hull_meV_per_atom": 1, "band_gap_eV": 0.82, "magnetic_order_without_4f_moments": "none"}, "notes_on_the_results": {"notes": ["The remaining notes are on the crystal's structure and ground state.", "A further run in VASP shows that spin–orbit coupling may open, close or invert a gap in the ground state."]}, "run_times": {"this_property": ["Our DFT code, HSE06 single point with band energies (16 atoms, 50 k-points, bands at 2 k-points): 9.6 min on 16 vCPUs (Intel Xeon)."]}}